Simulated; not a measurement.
{"formula": "MnZn4Po5", "space_group": "I-4", "property": "orbital make-up of the electronic states", "method": {"name": "r²SCAN+rVV10, with Löwdin's projections of the states", "program": "our DFT code", "known_error": "In our tests on 61 crystals, our DFT code and VASP agreed within 0.05 eV on a centre and 1 point on a share nine times in ten, but another choice of orbitals often changes a share by 10 to 60% of itself, and typically moves a centre by 0.1 eV, or by 0.3 for an early metal's d and 0.7 for a metal's p."}, "notes": ["Our DFT code projects the states on free atoms' orbitals, made orthogonal by Löwdin's method, and our own script averages over energy, so counts and shares are approximate.", "A shell's centre is the mean energy of the middle 80% of its filled states, over all its element's atoms, and its marks are the means around their 10% and 90% points. Its count includes its share of the bonds, so a formally empty shell has one too.", "In our tests against measurement (in arXiv:1505.05245 and arXiv:2007.11150), r²SCAN put the d states of Zn and Cd 1.6 to 3.2 eV too high.", "Energies are from the valence-band top, and states are counted down to −12 eV, or −17 for Zn 3d and Po 6p. A shell may have gaps between its marks, so its centre is a mean and needn't be a level. Weight in a distant band can pull a mark far out, and the centre too.", "The shares of the highest filled and the lowest empty state are means over any states that are degenerate with them. Those within 0.3 eV can differ, since a flatter band nearby can outweigh that state.", "These states are calculated without spin–orbit coupling, which would split Po 6p, and could mix or swap the make-up of the band edges.", "The remaining notes are on the crystal's structure and ground state.", "Nearly all the compounds of Po from which the hull is built are copies of like elements' compounds, so a missing competing phase is likelier than usual.", "Without spin–orbit coupling, the gap in r²SCAN+rVV10 of a compound of Pb, Bi or Po can be far wider than the real one, as it is in PbTe and Bi₂Te₃.", "With spin–orbit coupling a gap in r²SCAN+rVV10 is usually too narrow, so it needn't be nearer the real one than the gap without.", "r²SCAN+rVV10 can choose the wrong magnetic order, or give one to a crystal that really has none."], "caution": "Some of these results are doubtful; see the notes after them.", "values": {"filled_shells": {"Mn 3d": {"electrons_per_atom": 5.3, "centre_eV": -3.29, "lower_mark_eV": -3.9, "upper_mark_eV": -1.5}, "Zn 3d": {"electrons_per_atom": 10.0, "centre_eV": -7.02, "lower_mark_eV": -7.1, "upper_mark_eV": -6.9}, "Po 6p": {"electrons_per_atom": 5.0, "centre_eV": -2.32, "lower_mark_eV": -4.8, "upper_mark_eV": -0.8}}, "shares_within_0.3_eV_of_the_valence_band_top_percent": {"Po 6p": 85, "Mn 3d": 8, "Zn 3d": 2, "the rest": 5}, "shares_within_0.3_eV_of_the_conduction_band_bottom_percent": {"Po 6p": 11, "Mn 3d": 4, "the rest": 85}, "shares_of_the_highest_filled_state_percent": {"Po 6p": 84, "Mn 3d": 10, "Zn 3d": 3, "the rest": 3}, "shares_of_the_lowest_empty_state_percent": {"Po 6p": 3, "the rest": 97}}, "structure": {"cell": {"a": 10.001, "c": 6.332}, "sites": [["Mn", "2a", 0, 0, 0], ["Zn", "8g", 0.1001, 0.3022, 0.5007], ["Po", "2c", 0, 0.5, 0.25], ["Po", "8g", 0.1023, 0.7967, 0.7428]], "relaxed_in": "r²SCAN+rVV10", "starting_structure": "a guess, made by putting other elements into another crystal's structure, with its cell estimated from like compounds, by learned potentials and a fit to DFT's volumes"}, "ground_state": {"method": "r²SCAN+rVV10", "program": "our DFT code", "energy_above_hull_meV_per_atom": 14, "magnetic_order": "antiferromagnetic"}, "notes_on_the_results": {"notes": ["At the conduction-band bottom the band is so light that few k-points lie near it, so the shares within 0.3 eV of it may be off by 10 points.", "The rest of the states lies in shells that aren't named, such as most elements' outer s, or in no orbital, as between the atoms. At the conduction-band bottom it is so large that the named shells are a poor description. Most metals' empty p shells aren't projected on, so their neighbours' counts and shares take in part of that weight."]}, "run_times": {"this_property": ["Our DFT code, r²SCAN+rVV10 single point with density of states (20 atoms, 45 k-points, 324-point k-mesh for the density of states, spin-polarised): 1.9 min on 16 vCPUs (AMD EPYC)."]}}